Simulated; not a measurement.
{"formula": "TaNi2", "space_group": "I4/mmm", "property": "vacancy", "of": {"defect": "Ni vacancy", "charge": 0}, "method": {"name": "r²SCAN supercell, relaxed in a fixed cell", "program": "dft", "known_error": "In 25 pure metals the vacancy's energy was 0.3 eV from the measured one on average and up to 1.1 eV off; no alloy or metallic compound was checked, and of magnetic compounds only two oxides, whose O vacancies were 0.3 and 0.9 eV too high."}, "notes": ["It is in a supercell of 60 atoms that repeats every 9.9 Å.", "In the compound the chemical potential of Ni is at most its element's, and wherever it is lower, the vacancy costs less by as much.", "The values leave out spin–orbit coupling."], "values": {"formation_energy_with_its_atom_put_in_its_element_eV": 1.93, "the_same_with_no_atom_moved_eV": 2.02, "element_as": "ferromagnetic fcc Ni (space group Fm-3m)", "change_of_net_moment_muB": 0.0}, "structure": {"cell": {"a": 3.145, "c": 7.827}, "sites": [["Ta", "2a", 0, 0, 0], ["Ni", "4e", 0, 0, 0.3336]], "relaxed_in": "r²SCAN", "starting_structure": "a measured one from the Crystallography Open Database"}, "ground_state": {"method": "r²SCAN", "program": "dft", "energy_above_hull_meV_per_atom": 4, "magnetic_order": "none"}, "notes_on_the_results": {"notes": ["Relaxing moves the nearest atoms: 5 Ta by 0.03 Å inwards on average; 5 Ni by 0.04 Å inwards on average.", "A learned potential (PET-OMat) gave DFT its first guess, and found no other low minimum by pushing the atoms around this vacancy."]}, "run_times": {"this_property": ["The learned potential PET-OMat, relaxations of a supercell with a vacancy (59 atoms, 1 defect position): 26 s on 16 vCPUs (AMD EPYC).", "r²SCAN relaxation in a fixed cell, 2 runs (3×3×3 k-mesh, 4 steps): 30 s (60 atoms) and 48 s (59 atoms) on 16 vCPUs (AMD EPYC).", "r²SCAN single point, 5 runs: from 17 s (3 atoms, 4,000 k-points) to 3.0 min (59 atoms, 200 k-points) on 16 vCPUs, summing to 6.0 min.", "r²SCAN single point (3 atoms, 540 k-points): 5 s on 4 vCPUs (AMD EPYC).", "Together these used 2.1 vCPU-hours.", "Its runs, timed or not, include those on the perfect crystal, but not any shared ones behind its element's energy."]}}